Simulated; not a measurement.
{"formula": "TiCoNiSn", "space_group": "F-43m", "property": "Mössbauer parameters", "of": {"nucleus": "119Sn"}, "method": {"name": "r²SCAN", "program": "dft", "known_error": "In our tests its isomer shifts missed 27 measured ones by 0.12 mm/s on average, and its splittings were typically a quarter off, and too large for tin(II)."}, "notes": ["The parameters are for atoms at rest. Velocities are for the γ ray of 23.87 keV. The splitting has the sign of eQVzz, for the excited level's tabulated quadrupole moment Q of −132 mb (Stone, IAEA, INDC(NDS)-0833, 2021).", "The hyperfine field rests on the calculated magnetic order, leaves out its orbital and dipolar parts, and isn't given as a value. At Sb in Pd₂MnSb it was 15% too large (Phys. Rev. C 13, OSTI 7362589).", "The isomer shift is against CaSnO₃ or SnO₂, from the density at the nucleus by a straight line that is fitted to the measured shifts of 27 sites. How well it ranks similar crystals hasn't been tested.", "Spin–orbit coupling is left out, which can move the gradients at and beside Sn. In our tests it moved some heavy elements' by next to nothing, and Bi's in Bi₂Se₃ by over half.", "The gradients are those of the magnetic state, whose order, uneven filling of the orbitals or slight distortion can give a site a gradient or an asymmetry that the structure's symmetry forbids.", "The remaining notes are on the crystal's structure and ground state.", "r²SCAN puts the magnetic metals Cr, Fe and Co too low in energy beside many of their compounds, so one that has been made can seem unstable, most of all where that element is among its competing phases.", "r²SCAN can give a metal moments that are too large, or that the real one lacks, and can choose the wrong order."], "caution": "The crystal's structure or ground state is in some doubt; see the notes after the results.", "values": {"sites": {"Sn": {"isomer_shift_mm_per_s": 1.18, "quadrupole_splitting_mm_per_s": 0.12, "Vzz_1e21_V_per_m2": -1.45, "asymmetry": 0, "Vzz_axis": "along ⟨111⟩ (along its bonds to Co and Ni)", "contact_hyperfine_field_T": null}}}, "structure": {"cell": {"a": 6.081}, "sites": [["Ti", "4a", 0, 0, 0], ["Co", "4c", 0.25, 0.25, 0.25], ["Ni", "4d", 0.75, 0.75, 0.75], ["Sn", "4b", 0.5, 0.5, 0.5]], "relaxed_in": "r²SCAN", "starting_structure": "a calculated one from the Materials Project"}, "ground_state": {"method": "r²SCAN", "program": "dft", "energy_above_hull_meV_per_atom": 82, "magnetic_order": "antiferromagnetic"}, "notes_on_the_results": {"notes": ["At Sn the calculation gives a contact hyperfine field of size 2.5 T.", "By Löwdin's projections, Sn's valence shell holds 1.36 s and 3.41 p electrons, of which the p orbital along the axis of Vzz holds 1.14 electrons, and the two across it 1.13 each on average. These counts move charge from anions to cations, so they compare only between sites with like neighbours, and to about 0.03 electron. In our tests an imbalance of under 0.2 electron followed the gradient poorly. In a few test crystals an s electron was worth about +3.6 mm/s of shift, and a p electron −0.4.", "The structure's symmetry would allow no gradient at Sn, but the magnetic order, or a distortion too slight to be shown, breaks that symmetry.", "The remaining notes are on the crystal's structure and ground state.", "In its magnetic order, a distortion shifts atoms by up to 0.02 Å, which is averaged out in the structure that is given."]}, "run_times": {"this_property": ["r²SCAN single point with electric field gradients, 2 runs (8 atoms, spin-polarised): 44 s (1,728 k-points) and 73 s (4,000 k-points) on 16 vCPUs (AMD EPYC).", "r²SCAN single point (8 atoms, 864 k-points, spin-polarised): 29 s on 16 vCPUs (AMD EPYC).", "Together these used 39 vCPU-minutes."]}}